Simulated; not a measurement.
{"what": "The least recoil energy that knocks Cu off a surface, as in sputtering and in the ion step of plasma atomic layer etching", "surface": "bare Cu(111), then modified (added F: 6 in the cell, or 9.1 per nm²)", "kick": "It's given to the Cu atom, along the outward normal.", "series": "Other records change the material, its ending, the modifier, its coverage, the kicked atoms or the angle.", "method": "Born–Oppenheimer molecular dynamics in plane-wave PAW DFT, with r²SCAN in VASP, a cutoff of 400 eV and no dipole correction. It has a shifted 2×2 mesh, Gaussian smearing of 0.2 eV, whose free energy it follows, and the PAW files Cu and F.", "search": "The kicked atoms are given one common velocity, and the rest start still, at 0 K. Velocity Verlet moves them on VASP's forces, with no thermostat and a time step that keeps each move under about 0.1 Å. As bonds stretch, the electrons are solved again from spin-polarised starts, and a lower state is taken. A trial near the threshold then goes back to about where that state became the lower. The energy that it still gains is added to the outward motion of the kicked atoms and their ligands. A trial ends once the leading atom has turned back, or has come clear, with whatever it carries, by 2.5 Å more than the covalent radii's sum and at least 4 Å, or by 0.8 Å less once it's over the whole slab and pulled by under 0.2 eV/Å. One that does neither in 1.6 ps or 700 steps, or that nears the slab's next image, counts as not leaving. One that is clear counts as leaving if it has energy to spare. That is its kinetic energy along the normal, less the binding that remains and the numerical drift of the total energy, of which a hot molecule, or one with atoms that weren't kicked, is charged only its rise's share. The binding comes from the slab and the fragment calculated apart, each neutral and as it stands. Kicks are tried until one that takes it off and one that doesn't lie within 6%. That assumes that a stronger kick never does less, which can fail where the atom runs into others or can take them with it. Where that seemed likely, a weaker kick was tried too.", "limits": "This is one site and one direction, and counts only the first flight. What leaves is taken to be neutral, and the electrons stay in their lowest state that was found. Their total spin is free to change, which a real flight may be too quick for, and would then cost more. There are no vibrations, which would spread the threshold, and no spin–orbit coupling, which would lower it for a heavy open-shell atom. It isn't the ion energy at which sputtering begins, since an ion passes on only part of its energy, and that has to be turned outwards.", "check_against_measurements": "Three thresholds in r²SCAN were checked against electron-beam damage. A threshold's largest part is the energy to free an atom, which was checked by 24 elements' cohesive energies, without zero-point or spin–orbit terms. In r²SCAN those are a mean of 0.36 eV (6%) off, and the differences between elements 0.51 eV (25%), of which 94% have the right sign. The three thresholds meet the marks that were set beforehand, but those differences miss theirs, of 20%, so a comparison between elemental solids is rough. Cu's own cohesive energy is 3.86 eV, 10.7% over the measured one (Kittel, 2005). Its bonds to other elements weren't checked.", "slab": "Cu₆₀F₆, over 66 Å². The slab was cut from the bulk crystal, with 5 atomic layers. The lowest 2 are held at the bulk's places. The modified layer is the lowest, in r²SCAN+rVV10 in our DFT code, of those that learned potentials proposed after 11,097 trial structures. A plasma leaves a layer that is less ordered, and often thicker. Its lattice is r²SCAN+rVV10's, from our DFT code. Its free atoms were relaxed in r²SCAN in VASP, to a largest force of 0.04 eV/Å.", "threshold_in_r²SCAN": {"eV": 5.82, "between_eV": [5.6, 5.908], "found": "where the spare energy vanishes, by interpolation", "the_Cu_leaves_just_above_it_as": "Cu", "ratio_to_the_frozen_removal_energy": 1.26}, "the_kicked_atoms": {"about": "In r²SCAN, before the kick. Bonds are judged by distance, up to 1.25 times the covalent radii's sum, but none is counted between a compound's cations, and only one for an H on a non-metal. Bader's charges scatter by about 0.1 e between like atoms.", "kicked_mass_Da": 63.5, "depth_of_the_Cu_under_the_highest_atom_Å": 1.33, "bonds_to_the_rest_Å": {"Cu–Cu": [2.45, 2.45, 2.54, 2.54, 2.57, 2.57, 2.59, 2.59, 2.65], "Cu–F": [2.12, 2.12]}, "in_the_way": "Going straight, a kicked Cu would pass 1.67 Å from F 43. They're 2.12 Å apart at rest, and their covalent radii sum to 1.89. So it probably has to squeeze past, and the threshold may not be a measure of its bonds alone.", "Bader_charges_e": {"the_kicked_Cu": 0.37, "mean_of_the_atoms_that_hold_it": {"Cu": 0.2, "F": -0.67}}}, "frozen_removal_energy": {"about": "The energy to take the kicked atoms far away with every atom frozen, theirs and the slab's, as single points on the r²SCAN structure. The slab and the free atoms are each neutral, and each the lowest that a few starting spins led to. The other methods start from r²SCAN's electronic states, and only rVV10 has long-range dispersion. Nothing relaxes, so it's more than a desorption energy.", "eV": {"r²SCAN": 4.62, "r²SCAN+rVV10": 4.9, "PBEsol": 4.8, "RPBE": 3.21}, "the_methods": "agree that it costs energy", "spread_eV": 1.69, "spread_%_of_r²SCAN's": 36.5, "moments_in_r²SCAN_μB": {"free Cu": 1, "the slab that is left": 0.05}}, "trials_in_r²SCAN": [{"kick_eV": 5.6, "outcome": "Cu comes clear, but would fall back", "after_fs": 229, "steps_calculated": 77, "highest_rise_Å": 4.78, "binding_that_remains_eV": 0.29, "spare_eV": -0.35, "gained_by_changes_of_spin_state_eV": 0.01, "drift_of_the_total_energy_%_of_the_kick": 3.6}, {"kick_eV": 5.908, "outcome": "Cu leaves", "after_fs": 178, "steps_calculated": 62, "highest_rise_Å": 4.69, "binding_that_remains_eV": 0.31, "spare_eV": 0.13, "gained_by_changes_of_spin_state_eV": 0.03, "drift_of_the_total_energy_%_of_the_kick": 4.0}, {"kick_eV": 6.768, "outcome": "Cu leaves", "after_fs": 153, "steps_calculated": 63, "highest_rise_Å": 4.91, "binding_that_remains_eV": 0.33, "spare_eV": 1.28, "gained_by_changes_of_spin_state_eV": 0.04, "drift_of_the_total_energy_%_of_the_kick": 3.2}], "the_slowest_flight_that_left": {"about": "In r²SCAN, after the kick of 5.908 eV. The rise, the kinetic energy and the pull are along the normal, for the centre of mass of the kicked atoms with any ligands that hung on them, less any that have broken away. Their moment is that within the PAW spheres, which hold only part of it.", "columns": ["fs", "rise_Å", "kinetic_energy_eV", "the_cell's_potential_energy_eV", "pull_back_eV_per_Å", "moment_μB"], "rows": [[13.79, 0.57, 5.37, 0.5, 1.74, 0.0], [25.24, 1.02, 4.56, 0.77, 1.5, 0.0], [39.91, 1.55, 3.98, 1.29, 0.96, 0.0], [55.65, 2.07, 3.36, 2.37, 1.27, 0.0], [70.11, 2.51, 2.78, 2.98, 1.38, 0.0], [89.39, 3.03, 2.08, 3.51, 1.11, 0.0], [112.27, 3.57, 1.52, 3.92, 1.08, 0.0], [135.15, 4.02, 1.08, 4.6, 0.94], [167.84, 4.55, 0.71, 4.97, 0.42, 0.23]], "hardest_pull_eV_per_Å": 2.0, "at_a_rise_of_Å": 0.75, "as_Cu_comes_clear": {"angle_from_the_normal_deg": 12, "kinetic_energy_of_its_sideways_motion_eV": 0.03, "kinetic_energy_of_the_slab_eV": 0.56, "largest_move_of_an_atom_of_the_slab_Å": 0.46}}, "least_energy_of_a_particle_that_could_give_the_kick": {"about": "By the kinematics of one elastic head-on collision, from the r²SCAN threshold. They hold only for one direct hit from behind the atom, as by an electron that has crossed a thin foil, and aren't thresholds for a plasma's ions.", "an_ion_eV": {"He": 26.1, "Ne": 7.96, "Ar": 6.14, "Kr": 5.94, "Xe": 6.63}, "an_electron_keV": 147.0}, "tests_of_the_method": {"The frozen removal energy in r²SCAN on a shifted 4×4 mesh": {"eV": 4.59, "difference_eV": -0.03, "difference_%": -0.6}}, "structure": {"about": "In Å, with atoms counted from 0.", "cell": [[8.721, 0.0, 0.0], [-4.36, 7.553, 0.0], [0.0, 0.0, 23.6]], "symbols": ["Cu", "Cu", "Cu", "Cu", "Cu", "Cu", "Cu", "Cu", "Cu", "Cu", "Cu", "Cu", "Cu", "Cu", "Cu", "Cu", "Cu", "Cu", "Cu", "Cu", "Cu", "Cu", "Cu", "Cu", "Cu", "Cu", "Cu", "Cu", "Cu", "Cu", "Cu", "Cu", "Cu", "Cu", "Cu", "Cu", "Cu", "Cu", "Cu", "Cu", "Cu", "Cu", "F", "F", "F", "Cu", "Cu", "Cu", "Cu", "Cu", "Cu", "Cu", "Cu", "Cu", "Cu", "Cu", "Cu", "Cu", "Cu", "Cu", "Cu", "Cu", "Cu", "F", "F", "F"], "positions": [[-1.454, 2.518, 2.0], [-1.454, 5.035, 2.0], [-3.634, 6.294, 2.0], [0.727, 1.259, 2.0], [0.727, 3.776, 2.0], [2.907, 0.0, 2.0], [2.907, 2.518, 2.0], [2.907, 5.035, 2.0], [0.727, 6.294, 2.0], [5.087, 1.259, 2.0], [5.087, 3.776, 2.0], [7.267, 0.0, 2.0], [-0.727, 1.259, 4.056], [-0.727, 3.776, 4.056], [-2.907, 5.035, 4.056], [1.454, 0.0, 4.056], [1.454, 2.518, 4.056], [-0.727, 6.294, 4.056], [3.634, 1.259, 4.056], [3.634, 3.776, 4.056], [1.454, 5.035, 4.056], [5.814, 0.0, 4.056], [5.814, 2.518, 4.056], [3.634, 6.294, 4.056], [-0.001, -0.002, 6.172], [0.001, 2.511, 6.163], [2.179, 1.254, 6.149], [4.36, -0.009, 6.164], [4.357, 2.518, 6.17], [6.539, 1.253, 6.12], [-3.639, 6.272, 8.229], [0.728, 1.258, 8.271], [2.902, -0.013, 8.232], [0.711, 6.285, 8.267], [5.094, 1.244, 8.225], [7.257, 0.001, 8.25], [-2.928, 5.01, 10.315], [1.441, 0.01, 10.248], [-0.703, 6.232, 10.413], [1.436, 5.04, 10.235], [5.823, -0.003, 10.321], [3.639, 6.268, 10.231], [-2.365, 6.361, 11.721], [-4.365, 0.192, 11.721], [2.992, 7.335, 11.74], [-2.181, 3.774, 6.173], [-2.179, 6.288, 6.163], [-0.002, 5.03, 6.149], [2.18, 3.767, 6.164], [2.177, 6.294, 6.17], [4.359, 5.03, 6.12], [-5.82, 10.049, 8.229], [-1.452, 5.034, 8.271], [0.722, 3.763, 8.233], [-1.469, 10.062, 8.267], [2.914, 5.02, 8.224], [5.077, 3.777, 8.25], [-5.108, 8.786, 10.315], [-0.74, 3.787, 10.249], [-2.883, 10.008, 10.413], [-0.745, 8.817, 10.235], [3.642, 3.774, 10.321], [1.458, 10.044, 10.231], [-4.546, 10.137, 11.721], [-6.545, 3.968, 11.721], [0.811, 11.112, 11.74]], "held_atoms": [0, 1, 2, 3, 4, 5, 6, 7, 8, 9, 10, 11, 12, 13, 14, 15, 16, 17, 18, 19, 20, 21, 22, 23], "kicked_atoms": [38], "direction_of_the_kick": [0, 0, 1], "moves_of_over_0.2_Å_by_the_end_of_the_trial_at_5.908_eV": {"Cu 37": [0.08, -0.04, 0.23], "Cu 38": [0.09, -0.2, 4.69], "F 42": [0.27, -0.33, -0.03], "F 43": [0.13, -0.44, -0.02], "Cu 60": [-0.02, -0.1, 0.24]}}, "run_times": ["r²SCAN relaxation in VASP (66 atoms): 2,074 s on 32 vCPUs (AMD EPYC).", "single point in VASP (r²SCAN), 7 runs (65 to 66 atoms): 361 to 1,965 s each on 32 vCPUs (AMD EPYC, Intel Xeon).", "single points of a free atom or molecule in VASP, in several spin states (r²SCAN) (1 atoms): 79 s on 16 vCPUs (AMD EPYC).", "a leg of a r²SCAN trajectory in VASP, 12 runs (66 atoms): 1,460 to 8,242 s each on 32 vCPUs (AMD EPYC, Intel Xeon).", "single points in VASP (r²SCAN, r²SCAN+rVV10, PBEsol, RPBE), 2 runs (65 to 66 atoms): 831 to 1,116 s each on 32 vCPUs (Intel Xeon).", "single points of a free atom or molecule in VASP, in several spin states (r²SCAN, r²SCAN+rVV10, PBEsol, RPBE) (1 atoms): 105 s on 16 vCPUs (AMD EPYC).", "r²SCAN single point in VASP, with Bader's charges by critic2 (66 atoms): 509 s on 32 vCPUs (AMD EPYC)."]}